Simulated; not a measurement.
{"formula": "HoAgSe2", "space_group": "P2_12_12_1", "property": "band gap under pressure", "method": {"name": "r²SCAN, from cells of slightly less and more volume with the shape and atoms relaxed, at 0 K", "program": "our DFT code", "known_error": "In our tests of r²SCAN on nine mostly stiff crystals without moments, the gap's dE/d ln V was on average 1.0 eV from the measured one and its dE/dP 7 meV per GPa, though a soft crystal's error per GPa can be many times that; none of those tests used our PAW files with 4f in the core."}, "notes": ["With 4f held in the core, the band edges are those of the other electrons, and the real crystal may have a 4f level between them.", "The remaining notes are on the crystal's structure and ground state.", "A real form can lie above another if it is made at high pressure or temperature. DFT can also misrank two forms, as r²SCAN puts rutile above anatase, and hcp Co above bcc.", "Ho is calculated as trivalent, with its 4f electrons held in the core, so their moment and levels are left out. Its PAW file is pslibrary's, regenerated with an added f projector that was set by agreement with VASP.", "r²SCAN puts Cu's and Ag's filled d levels too high, so such a compound's gap is typically 0.6 to 1.1 eV too narrow, and can close."], "values": {"gap_slope_with_pressure_meV_per_GPa": -48.9, "gap_slope_with_log_volume_eV": 2.83, "least_direct_gap_slope_with_log_volume_eV": 2.83, "hydrostatic_bulk_modulus_GPa": 57.8}, "structure": {"cell": {"a": 4.21, "b": 6.806, "c": 13.708}, "sites": [["Ag", "4a", 0.0084, 0.2068, 0.1254], ["Ho", "4a", 0.2267, 0.7071, 0.1279], ["Se", "4a", 0.2272, 0.5879, 0.774], ["Se", "4a", 0.2324, 0.9886, 0.9735]], "relaxed_in": "r²SCAN", "starting_structure": "a calculated one from the Materials Project"}, "ground_state": {"method": "r²SCAN", "program": "our DFT code", "energy_above_hull_meV_per_atom": 8, "band_gap_eV": 1.58, "magnetic_order_without_4f_moments": "none"}, "notes_on_the_results": {"notes": ["With 2% less and more volume (steps of 0.02 in ln V), and the shape and atoms relaxed, the pressure changes by +1.20 and −1.11 GPa, which is a bulk modulus of 57.8 GPa. Each 1% of volume changes a by 0.42%, b by 0.38% and c by 0.20%.", "The r²SCAN gap changes by −57 meV when squeezed and by +56 meV when stretched, so dE/d ln V is 2.83 eV and dE/dP is −48.9 meV per GPa.", "The gap stays direct, so the least direct gap has nearly the same slope.", "The remaining notes are on the crystal's structure and ground state.", "The crystal lies 8 meV per atom above another structure of this formula, one built by analogy with a form of HoAgTe₂, in space group P-42_1m."]}, "run_times": {"this_property": ["Our DFT code, r²SCAN relaxation in a fixed cell, 6 runs (16 atoms, 96 k-points): from 22 s (1 step) to 56 s (5 steps) on 16 vCPUs (AMD EPYC), summing to 4.0 min.", "Our DFT code, r²SCAN single point with band energies, 3 runs (16 atoms, 24 k-points, bands at 39 k-points): 15 to 16 s each on 16 vCPUs (AMD EPYC), summing to 47 s.", "Together these used 77 vCPU-minutes."]}}